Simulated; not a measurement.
{"formula": "Cu2ZnSnTeSe3", "space_group": "Cm", "property": "Seebeck coefficient against doping and temperature", "of": {"carriers": "electrons"}, "method": {"name": "Boltzmann equation at a constant relaxation time, on HSE06's bands with spin–orbit coupling, as our own script fitted them to its levels and r²SCAN's", "program": "The DFT code and BoltzTraP2 26.3.1", "known_error": "In our tests on five undoped semimetals at 300 K, it had the wrong sign in two, and missed the measured coefficients by 8 to 79 μV/K, while it gave another, Fe₂VAl, a false gap of about 1 eV. In later tests with the DFT code on ScAs and WSi₂, whose bands overlap by over 1 eV, it had the right signs, and missed their small coefficients by up to 7 μV/K. In our tests on 16 doped crystals with gaps under 1 eV in r²SCAN, it missed 66 measured coefficients by 20 μV/K in the median, and nine in ten by under 70."}, "notes": ["BoltzTraP2 interpolated the bands from 458 k-points that symmetry leaves distinct, and misses further points near the edges by about 2 meV.", "The undoped values hang on the gap, and the coefficient above all on the assumption that electrons and holes have the same relaxation time. At 300 K they hold only for a perfect crystal, since a real one's defects can outnumber so few carriers.", "Each mass is that of one parabolic band with as many electrons and the same conductivity or Seebeck coefficient. Those are of the electrons alone, and count the undoped crystal's own among them.", "The values without an axis are for grains of all orientations side by side. In so low a symmetry the axes are the conductivity's principal ones, which are found anew at each doping and temperature.", "While one sign of carrier conducts, the coefficient depends on how the relaxation time changes with energy, and not on its length. The second set of values has scattering in proportion to the density of states, which in doped crystals missed measurements by more, nearly always falling short, and sometimes had the wrong sign.", "Doping only moves the Fermi level in the static crystal's bands, which is crude at 10²¹ per cm³. Phonon drag and polarons are left out, and whether the crystal can be so doped or so heated isn't calculated.", "The remaining notes are on the crystal's structure and ground state.", "r²SCAN+rVV10 puts Cu's and Ag's filled d levels too high, so such a compound's gap is typically 0.6 to 1.1 eV too narrow, and can close."], "caution": "Some of these results are doubtful; see the notes after them.", "values": {"net_doping_per_cm3": [1e+18, 1e+19, 1e+20, 1e+21], "seebeck_coefficient_microvolt_per_K": {"300 K": [-230, -112, -47, null], "600 K": [-367, -205, -95, null], "900 K": [-253, -272, -139, null]}, "seebeck_coefficient_with_scattering_by_density_of_states_microvolt_per_K": {"300 K": [-147, -7, -7, null], "600 K": [-249, -81, -18, null], "900 K": [-255, -144, -34, null]}, "seebeck_coefficient_by_axis_microvolt_per_K": {"best conducting": {"300 K": [-235, -117, -49, null], "600 K": [-372, -212, -98, null], "900 K": [-211, -277, -144, null]}, "second": {"300 K": [-225, -109, -47, null], "600 K": [-362, -202, -97, null], "900 K": [-273, -273, -145, null]}, "third": {"300 K": [-230, -110, -45, null], "600 K": [-366, -201, -88, null], "900 K": [-294, -265, -124, null]}}, "conductivity_over_relaxation_time_1e18_per_ohm_m_s": {"300 K": [0.24, 1.8, 11, null], "600 K": [0.17, 1.5, 10, null], "900 K": [0.3, 1.3, 9.4, null]}, "conductivity_over_relaxation_time_by_axis_1e18_per_ohm_m_s": {"best conducting": {"300 K": [0.26, 2.0, 13, null], "600 K": [0.19, 1.7, 12, null], "900 K": [0.37, 1.5, 11, null]}, "second": {"300 K": [0.26, 1.8, 11, null], "600 K": [0.18, 1.5, 10, null], "900 K": [0.29, 1.3, 9.4, null]}, "third": {"300 K": [0.21, 1.5, 8.9, null], "600 K": [0.15, 1.3, 8.3, null], "900 K": [0.25, 1.1, 7.4, null]}}, "undoped_seebeck_coefficient_microvolt_per_K": {"300 K": -500, "600 K": -257, "900 K": -165}, "undoped_seebeck_coefficient_with_scattering_by_density_of_states_microvolt_per_K": {"300 K": -787, "600 K": -398, "900 K": -268}, "undoped_seebeck_coefficient_by_axis_microvolt_per_K": {"best conducting": {"300 K": -307, "600 K": -158, "900 K": -100}, "second": {"300 K": -581, "600 K": -287, "900 K": -185}, "third": {"300 K": -688, "600 K": -378, "900 K": -249}}, "undoped_conductivity_over_relaxation_time_1e18_per_ohm_m_s": {"300 K": 7.8e-05, "600 K": 0.026, "900 K": 0.25}, "undoped_conductivity_over_relaxation_time_by_axis_1e18_per_ohm_m_s": {"best conducting": {"300 K": 9.3e-05, "600 K": 0.032, "900 K": 0.31}, "second": {"300 K": 7.9e-05, "600 K": 0.025, "900 K": 0.23}, "third": {"300 K": 6.1e-05, "600 K": 0.02, "900 K": 0.19}}, "undoped_carriers_of_each_sign_per_cm3": {"300 K": 240000000000000.0, "600 K": 1.1e+17, "900 K": 1.4e+18}, "fermi_level_above_the_conduction_band_bottom_eV": {"300 K": [0.01, 0.11, 0.29, null], "600 K": [-0.07, 0.06, 0.27, null], "900 K": [-0.14, 0.0, 0.24, null]}, "conductivity_mass_in_electron_masses": {"300 K": [0.12, 0.16, 0.26, null], "600 K": [0.16, 0.19, 0.27, null], "900 K": [0.22, 0.23, 0.3, null]}, "seebeck_mass_in_electron_masses": {"300 K": [0.12, 0.19, 0.34, null], "600 K": [0.2, 0.23, 0.37, null], "900 K": [0.27, 0.29, 0.39, null]}, "highest_power_factor_over_relaxation_time_1e10_W_per_m_K2_s": {"300 K": 2.8, "600 K": 9.9, "900 K": 20}, "doping_at_that_power_factor_per_cm3": {"300 K": 2e+20, "600 K": 2e+20, "900 K": 3e+20}, "seebeck_coefficient_at_that_power_factor_microvolt_per_K": {"300 K": -37, "600 K": -70, "900 K": -98}, "with_a_coefficient_of_at_least_100_microvolt_per_K": {"highest_power_factor_over_relaxation_time_1e10_W_per_m_K2_s": {"300 K": 2.4, "600 K": 9.2, "900 K": 20}, "doping_at_that_power_factor_per_cm3": {"300 K": 1e+19, "600 K": 9e+19, "900 K": 3e+20}, "seebeck_coefficient_at_that_power_factor_microvolt_per_K": {"300 K": -100, "600 K": -100, "900 K": -101}}, "gap_of_these_bands_eV": 0.48}, "structure": {"cell": {"a": 8.192, "b": 8.128, "c": 7.076, "beta": 125.21}, "sites": [["Cu", "4b", 0, 0.2362, 0], ["Zn", "2a", 0.5027, 0, 0.5233], ["Sn", "2a", 0.0185, 0, 0.5169], ["Te", "2a", 0.6073, 0, 0.2358], ["Se", "2a", 0.1361, 0, 0.2477], ["Se", "4b", 0.1408, 0.258, 0.7822]], "relaxed_in": "r²SCAN+rVV10", "starting_structure": "a calculated one from the Open Quantum Materials Database"}, "ground_state": {"method": "r²SCAN+rVV10", "program": "dft", "energy_above_hull_meV_per_atom": 30, "magnetic_order": "none"}, "notes_on_the_results": {"notes": ["The bands are r²SCAN's, corrected by a fit to HSE06's own levels at 65 k-points. Near the edges the fit misses a point that is left out of it by about 25 meV, on average.", "The bands have a gap of 0.48 eV, against next to no gap or overlap in r²SCAN with spin–orbit coupling. HSE06 was made self-consistent on a thin k-mesh, which can widen a narrow gap by about 0.05 eV.", "Within 0.3 eV of their bottom, the conduction bands have minima at Γ (one valley) and at the zone-boundary point k = (0, 1, 0) (one valley, 0.09 eV higher). Here k is in the reciprocal axes of the conventional cell. Near the valence band's top the fit misses one of HSE06's own levels by 31 meV. Valleys with a barrier of under 15 meV between them count as one.", "If the real crystal has a gap, even HSE06 may leave it too narrow or closed, since the structure was relaxed without one, which can move the bonds that set it.", "The undoped crystal's own electrons and holes change the coefficient by 10 μV/K or more up to 10¹⁸ per cm³ at 900 K, and the second set's often at heavier doping and lower temperature too. Those values hang on the gap, and on giving electrons and holes the same relaxation time.", "A null Seebeck coefficient at one doping is where the Fermi level would lie over 0.5 eV beyond the gap, which wasn't calculated.", "The highest power factor is sought among the dopings of 10¹⁷ to 10²¹ per cm³ that give the coefficient the carriers' own sign, and leave the Fermi level within 0.5 eV of the gap. At 300, 600 and 900 K its coefficient is under 100 μV/K in size, so the carriers' own conduction of heat would leave a poor thermoelectric."]}, "run_times": {"this_property": ["r²SCAN single point (8 atoms, 60 k-points): 13 s on 4 vCPUs (AMD EPYC).", "r²SCAN single point (8 atoms, 432 k-points): 16 s on 16 vCPUs (AMD EPYC).", "r²SCAN single point with band energies, 2 runs (8 atoms, 245 k-points): 26 s (bands at 294 k-points) and 69 s (bands at 1,053 k-points) on 16 vCPUs (AMD EPYC).", "r²SCAN single point with band energies (8 atoms, 245 k-points, bands at 15 k-points): 37 s on 4 vCPUs (AMD EPYC).", "r²SCAN+SOC single point with band energies, 9 runs (8 atoms, 245 k-points): from 34 s (bands at 8 k-points) to 83 s (bands at 105 k-points) on 16 vCPUs (AMD EPYC), summing to 9.2 min.", "Gaussian-process model of a hybrid's correction to the bands, 5 runs: 2 to 3 s each on 4 vCPUs (Intel Xeon), summing to 12 s.", "HSE06+SOC single point with band energies, 4 runs (8 atoms, 16 k-points, light settings): from 3.1 min (bands at 13 k-points) to 4.4 min (bands at 18 k-points) on 16 vCPUs (AMD EPYC), summing to 15 min.", "BoltzTraP2, band interpolation and Boltzmann transport (8 atoms, 8 bands, 458 irreducible k-points): 20 s on 4 vCPUs (Intel Xeon).", "BoltzTraP2, band interpolation and search for valleys (8 atoms, 8 bands, 458 irreducible k-points): 18 s on 4 vCPUs (Intel Xeon).", "Together these used 7.0 vCPU-hours."]}}